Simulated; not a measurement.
{"fragment": "Al(Me-amd)Cl2", "formula": "AlC4H9N2Cl2", "abbreviations": {"Me-amd": "N,N'-dimethylacetamidinate, C4H9N2"}, "face": "NiAl(110)", "about": "Part of a network of reactions for the thermal atomic layer deposition of NiAl on itself. The slab was cut from the crystal at rev-vdW-DF2's lattice (a = 2.881 Å), and is 6.2 Å thick, with its lowest 50% of atoms held and Al and Ni outermost. In rev-vdW-DF2 it had the lowest surface energy of 8 endings of 5 low-index faces that aren't polar, each in its smallest cell, at chemical potentials midway between those of the film's equilibria with its two neighbouring solids. In rev-vdW-DF2's tests of this slab with Cl, CO and an adatom, a finer k-mesh than the energies' moved an energy of adsorption by up to 0.02 eV (1.2%), a wider cell (where the site was the same) by 0.01 eV (1.1%), and more held layers by 0.04 eV (2.9%), where the percentages are of those energies' mean size.", "method": "Plane-wave PAW DFT. rev-vdW-DF2 made the structures and vibrations, from starts that learned potentials proposed, and r²SCAN+rVV10, optB88-vdW and RPBE are single points on those structures. optB88-vdW is close kin to rev-vdW-DF2, so their agreement shows little, and RPBE has no dispersion, so it binds large fragments too weakly. A star marks what is adsorbed. Each fragment is alone in its cell on a clean face, where a film that grows is crowded and rough. Energies are electronic, with no zero-point energy unless they say so. The slab is Al32Ni32, with its lowest 32 atoms held, in a cell of 0.94 nm² by 25 Å, with a dipole correction. Its k-mesh is 2×2 shifted for structures and 3×3 for energies, which are extrapolated from a Gaussian smearing of 0.2 eV. Each energy had a search for lower electronic states. rev-vdW-DF2's also tested for a magnet, and the other methods have spin only where it found one. Free molecules and solids were relaxed in rev-vdW-DF2 too, in cells and meshes of their own, and each method has one cutoff for them and the slab. Atoms count as bonded within 1.22 times the sum of their covalent radii plus 0.1 Å, and hollows of different stacking aren't told apart. Wavenumbers are with the slab held still, so by the reduced mass the stretch of a bond to one of its atoms is too low, by up to about half where that atom is much the lighter.", "search": "The learned potential PET-MAD relaxed 112 starts, which were made by docking it at random sites. It then tried 96 changes to the lowest. Another learned potential relaxed 144 more starts. DFT relaxed 5 of the proposed structures.", "known_errors": ["Against 9 binding energies of H, O and small molecules on Ru, Rh and Ir, derived from measurements, the mean absolute error was 0.33 eV (29% of the mean size) in rev-vdW-DF2, 0.49 (43%) in r²SCAN+rVV10, 0.33 (29%) in optB88-vdW and 0.29 (25%) in RPBE. In rev-vdW-DF2, all of them were too strong. RPBE's error is mostly that of NH₃ and two alkanes, which it binds too weakly or not at all. In rev-vdW-DF2, 7 differences between them of over 0.2 eV (0.61 on average) were 25% off, and 100% had the right sign. So rev-vdW-DF2 missed our pass mark (0.2 eV and 25%, with differences under 50% off and 85% right in sign). Trends between faces are barely tested. No measured case had a halogen, a precursor or a large ligand, or was on Mo or a compound.", "In all 26 whole reactions that were checked against tabulated enthalpies (of metal halides, carbonyls and RuO₄), all four methods put the way from the gaseous precursor to the film too far uphill, by a mean 1.6 to 1.9 eV a molecule (47% to 57% of the mean size). Their spread doesn't show this error, and how it's shared among the steps is unknown.", "A random 75 early fragments were searched again, about three times as hard and from another seed. In rev-vdW-DF2 that found a state over 0.1 eV lower (3% of a mean formation energy) in 6 of them, by at most 0.8 eV. The larger ones among them had had about 50 to 65 starts on PET-MAD, where later ones have 112."], "first_starts_that_became_something_else_on_PET-MAD": {"Al(Me-amd)Cl* + Cl*": 27}, "adsorption_energy_eV": {"reaction": "Al(Me-amd)Cl2(g) → Al(Me-amd)Cl2*", "rev-vdW-DF2": -1.55, "r²SCAN+rVV10": -1.66, "optB88-vdW": -1.66, "RPBE": 0.12, "range": "1.78 eV, 143% of their mean size (0.11 eV without RPBE)", "signs": "differ, but only by RPBE's"}, "formation_energy_eV": {"reaction": "Al(solid) + 4 CH4(g) + 2 NH3(g) + 2 HCl(g) → Al(Me-amd)Cl2* + 7.5 H2(g)", "rev-vdW-DF2": -0.6, "r²SCAN+rVV10": -0.26, "optB88-vdW": -1.07, "RPBE": 2.12, "range": "3.19 eV, 315% of their mean size (0.81 eV without RPBE)", "signs": "differ, but only by RPBE's"}, "desorption": {"about": "Whole, by detailed balance with an ideal gas, assuming that every collision sticks with no barrier, on 15 sites a nm². It may react sooner. The adsorbate's atoms vibrate harmonically on a rigid slab, with imaginary modes and those under 50 cm⁻¹ raised to that, which understates the entropy of what is loosely bound.", "°C": [200, 300, 400], "rev-vdW-DF2_zero_point_change_on_adsorbing_eV": 0.03, "free_energy_of_adsorption_at_10_Pa_eV": {"rev-vdW-DF2": [-0.02, 0.29, 0.59], "r²SCAN+rVV10": [-0.13, 0.18, 0.48], "optB88-vdW": [-0.13, 0.18, 0.48]}, "log10_rate_constant_per_s": {"rev-vdW-DF2": [3.6, 6.3, 8.1], "r²SCAN+rVV10": [2.4, 5.3, 7.3], "optB88-vdW": [2.4, 5.3, 7.3], "range": [1.2, 1.0, 0.8]}, "unbound_at_this_structure_or_too_weakly_bound_for_a_rate_in": ["RPBE"]}, "in_rev-vdW-DF2": {"bonded": "Al to 3 Al and 1 Ni; N to 1 Al; Cl to 1 Al (×2)", "bonds_to_the_slab_Å": {"Al1–Ni(s)": [2.32], "Al1–Al(s)": [3.06, 3.09, 3.17], "N6–Al(s)": [1.99], "Cl17–Al(s)": [2.75], "Cl18–Al(s)": [2.74]}, "own_bonds_Å": {"C2–N6": 1.47, "N6–C7": 1.34, "C7–C8": 1.5, "Al1–N12": 1.91, "C7–N12": 1.33, "N12–C13": 1.46, "Al1–Cl17": 2.24, "Al1–Cl18": 2.23}, "bader_charge_e": -0.31, "bader_charges_e": {"Al1": 2.22, "C2": 0.3, "N6": -1.35, "C7": 1.02, "C8": 0.01, "N12": -1.37, "C13": 0.32, "Cl17": -0.84, "Cl18": -0.83}, "work_function_eV": {"clean": 4.89, "with_it": 4.05}, "d_band_centre_of_the_bonded_atoms_when_clean_eV": -1.53, "largest_move_of_a_slab_atom_Å": 0.36, "wavenumbers_cm-1": "38 50 52 76 82 91 104 111 127 139 145 162 177 216 229 253 295 344 376 381 401 430 522 561 653 827 963 997 1024 1083 1086 1105 1126 1157 1343 1363 1390 1404 1419 1430 1434 1438 1451 1459 1508 2896 2922 2945 2967 2975 2996 2997 3039 3070", "poses_and_their_eV_above_it_on_the_structures_mesh": [["Al to 3 Al and 1 Ni; N to 1 Al; Cl to 1 Al (×2)", 0.0], ["Al to 2 Al and 1 Ni; N to 1 Al; Cl to 1 Al", 0.06], ["Al to 2 Al and 1 Ni; N to 1 Al (×2); Cl to 1 Al", 0.06]], "structure_Å": "Al1 0.00 0.00 2.09; C2 -4.09 0.24 2.87; H3 -4.14 1.27 2.49; H4 -5.00 -0.28 2.55; H5 -4.06 0.29 3.97; N6 -2.86 -0.38 2.34; C7 -2.24 -1.26 3.13; C8 -3.01 -2.15 4.07; H9 -2.69 -2.04 5.11; H10 -2.82 -3.20 3.78; H11 -4.09 -1.98 4.00; N12 -0.91 -1.36 3.06; C13 -0.24 -2.50 3.69; H14 -0.63 -3.46 3.30; H15 -0.35 -2.49 4.78; H16 0.83 -2.46 3.46; Cl17 2.11 -0.16 2.82; Cl18 -0.68 1.99 2.82; Al(s) 2.33 -0.28 0.08; Al(s) -2.65 -0.28 0.36; Al(s) -1.02 2.10 0.10; Ni(s) -0.17 -0.26 -0.21"}, "run_times": ["a search for a fragment's poses with the learned potential PET-MAD (82 atoms): 954 s on 16 vCPUs (AMD EPYC).", "relaxations with a learned potential, and not DFT (82 atoms): 33 s on one shared H100.", "rev-vdW-DF2 relaxation of a slab, 6 runs (64 to 82 atoms): 23 to 692 s each on 16 vCPUs (AMD EPYC, Intel Xeon).", "rev-vdW-DF2 single point on a slab, with a search for lower electronic states, 4 runs (64 to 82 atoms): 12 to 259 s each on 16 vCPUs (AMD EPYC).", "r²SCAN+rVV10 single point on a slab, with a search for lower electronic states, 2 runs (64 to 82 atoms): 68 to 154 s each on 16 vCPUs (AMD EPYC).", "optB88-vdW single point on a slab, with a search for lower electronic states, 2 runs (64 to 82 atoms): 25 to 47 s each on 16 vCPUs (AMD EPYC).", "RPBE single point on a slab, with a search for lower electronic states, 2 runs (64 to 82 atoms): 17 to 37 s each on 16 vCPUs (AMD EPYC).", "rev-vdW-DF2 force constants of an adsorbate by finite differences in the DFT code, 3 runs (82 atoms): 373 to 614 s each on 16 vCPUs (AMD EPYC)."]}